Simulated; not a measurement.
{"formula": "MnCo5", "space_group": "P-62m", "property": "orbital make-up of the electronic states", "method": {"name": "r²SCAN, with Löwdin's projections of the states", "program": "our DFT code", "known_error": "In our tests on 61 crystals, our DFT code and VASP agreed within 0.05 eV on a centre and 1 point on a share nine times in ten, but another choice of orbitals often changes a share by 10 to 60% of itself, and typically moves a centre by 0.1 eV, or by 0.3 for an early metal's d and 0.7 for a metal's p."}, "notes": ["Our DFT code projects the states on free atoms' orbitals, made orthogonal by Löwdin's method, and our own script averages over energy, so counts and shares are approximate.", "A shell's centre is the mean energy of the middle 80% of its filled states, over all its element's atoms, and its marks are the means around their 10% and 90% points. Its count includes its share of the bonds, so a formally empty shell has one too.", "Energies are from the Fermi level, and states are counted down to −12 eV. A shell may have gaps between its marks, so its centre is a mean and needn't be a level. Weight in a distant band can pull a mark far out, and the centre too.", "Densities of states are of both spins, and are converged to about 5%, except beside narrow peaks and in dips. Those at the Fermi level are averaged over about 0.1 eV, so beside a steep edge they take in its tail.", "The rest of the states lies in shells that aren't named, such as most elements' outer s, or in no orbital, as between the atoms. Most metals' empty p shells aren't projected on, so their neighbours' counts and shares take in part of that weight.", "The remaining notes are on the crystal's structure and ground state.", "r²SCAN puts the magnetic metals Cr, Fe and Co too low in energy beside many of their compounds, so one that has been made can seem unstable, most of all where that element is among its competing phases.", "r²SCAN can give a metal moments that are too large, or that the real one lacks, and can choose the wrong order."], "values": {"filled_shells": {"Mn 3d": {"electrons_per_atom": 5.8, "centre_eV": -2.44, "lower_mark_eV": -4.8, "upper_mark_eV": -0.9}, "Co 3d": {"electrons_per_atom": 7.8, "centre_eV": -2.73, "lower_mark_eV": -4.8, "upper_mark_eV": -0.8}}, "states_at_the_fermi_level_per_eV_per_atom": 0.71, "mean_states_per_eV_per_atom_in_ranges_from_the_fermi_level": {"−1.5 to 0 eV": 1.28, "−0.3 to 0 eV": 0.66, "0 to 0.3 eV": 1.1, "0 to 1.5 eV": 1.01}, "shares_at_the_fermi_level_percent": {"Co 3d": 74, "Mn 3d": 11, "the rest": 14}, "states_at_the_fermi_level_per_eV_per_atom_of_its_element": {"Mn 3d": 0.49, "Co 3d": 0.63}}, "structure": {"cell": {"a": 4.308, "c": 4.198}, "sites": [["Mn", "1a", 0, 0, 0], ["Co", "2c", "1/3", "2/3", 0], ["Co", "3g", 0.336, 0, 0.5]], "relaxed_in": "r²SCAN", "starting_structure": "a calculated one from the Alexandria database"}, "ground_state": {"method": "r²SCAN", "program": "our DFT code", "energy_above_hull_meV_per_atom": 160, "magnetic_order": "ferromagnetic"}, "notes_on_the_results": {"notes": ["Within 1.5 eV of the Fermi level the density of states, per eV and atom and averaged over about 0.1 eV, is highest (1.95) at −1.45 eV. Within 1.5 eV of the Fermi level it is lowest (0.66) at −0.15 eV."]}, "run_times": {"this_property": ["Our DFT code, r²SCAN single point with density of states (6 atoms, 900 k-points, 5,184-point k-mesh for the density of states, spin-polarised): 40 s on 16 vCPUs (AMD EPYC)."]}}